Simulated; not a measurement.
{"formula": "MgP4", "space_group": "P2_1/c", "property": "barrier to an ion's migration", "of": {"ion": "Mg", "charge": 2, "mechanism": "vacancy", "path": "the easiest"}, "method": {"name": "r²SCAN in a supercell, on paths from nudged elastic bands in the learned potential PET-MAD", "program": "The DFT code, with UPET 0.3.1 and ASE 3.30 for the paths", "known_error": "For doubly charged ions in crystals without moments we have compared only four barriers with measurements, which plain r²SCAN missed by 0.1 to 0.3 eV, three of them too low."}, "notes": ["The barrier is the least energy, above the lowest form of one isolated vacancy, at which the hops that were found join into an endless path. The energy to make the vacancy, its binding to other defects, and zero-point motion are left out.", "The supercell has 60 atoms and repeats every 10.2 Å, with the crystal's lattice held. The vacancy is made by removing Mg²⁺, against a uniform background charge, so no polaron goes with it.", "The potential's own figures and the size corrections come from structures that the learned potential PET-MAD relaxed and DFT didn't. The potential was trained on r²SCAN, and has no notion of charge.", "Each energy has its own size correction, for the strain between the defect and its periodic copies, which the potential finds in a cell of 300 atoms. By a sum over point charges, the charge's interaction with its copies makes the barrier too high by about 0.8 eV divided by the static permittivity, which wasn't calculated.", "The search follows a limited number of forms and hops, and can miss a lower path.", "Fixed settings of the search for hops, unless a run says otherwise: BFGS relaxes the defect's forms to 0.015 eV/Å or for 150 steps, whichever comes first. Each hop is first relaxed halfway along, in up to 5 of the roomiest ways past the atoms in between. Only hops that may bear on a barrier, and a few more, get a band, by one of those ways. Another way gets one only if its middle lies below that band's top, so a lower way can be missed. A band starts with 5 to 9 images between its ends, and has springs of 1 eV/Å² and the improved tangent. FIRE moves it to 0.3 eV/Å or for 25 steps, and then, with its top image climbing and looser limits for the others, to 0.04 eV/Å or for 80 steps. A band that passes a resting place is split there. A top image that hasn't settled is then moved on its own, by BFGS. A hop is given up if its ends relax to other places, if over 0.12 eV/Å is left on its top image, or if an atom jumps over 2.2 Å between images. In a larger cell BFGS relaxes each form and saddle to 0.01 eV/Å or for 110 steps, with a saddle kept from moving along its unstable mode, or along its band if none is found. It counts as lost there if its fastest atom's distance to one of its 4 nearest neighbours changes by over 0.3 Å. Any band still running 120 minutes into the search is stopped, and so is any relaxation at 180 minutes.", "Fixed settings of the denser bands in PET-MAD: up to 12 hops that still have no saddle, and may decide the easiest path or the barrier that was asked for, get such bands from two starts, and keep the lower. Those have 7 to 35 images between their ends, whatever number the run has set, and springs of 5 eV/Å². FIRE moves them whole for up to 250 steps, and only then do their top images climb, by BFGS. They are given up 220 minutes into the search, and in this potential the search's other two limits on time are 180 minutes longer than usual.", "Fixed settings of DFT's correction of a hop: it takes up to 10 quasi-Newton steps, which start from the potential's force constants and move no atom over 0.2 Å. They end once the next is predicted to change the energy by under 0.02 eV, or 0.06 after the last that is allowed, and that change is added. A saddle whose first forces reach 0.15 eV/Å (rms) is also tested by a step off it, if any step is left."], "values": {"barrier_eV": 1.84, "path_crosses_the_crystal": "in the bc plane", "hops_calculated_in_DFT": [{"between": "two Mg sites", "length_Å": 4.56, "direction": "along ⟨011⟩", "saddle_above_the_lowest_form_eV": 1.84}, {"between": "two Mg sites", "length_Å": 5.18, "direction": "along a", "saddle_above_the_lowest_form_eV": 1.89}], "neighbours_of_the_moving_ion": {"at_the_limiting_saddle": "3 P at 2.37 to 2.51 Å", "nearest_other_atom_there": "P at 2.83 Å", "nearest_P_there_had_they_not_moved": "2.05 to 2.40 Å", "nearest_P_when_it_is_on_its_lattice_site": "6 at 2.62 to 2.88 Å"}, "size_correction_in_the_barrier_eV": -0.09, "by_the_learned_potential_alone": {"barrier_eV": 1.84, "energies_along_the_limiting_hop_without_size_correction_eV": [0.0, 0.25, 1.0, 1.72, 1.94, 1.82, 1.68, 1.37, 0.8, 0.24, 0.0], "limiting_hop_bows_by_Å": 0.7}}, "structure": {"cell": {"a": 5.176, "b": 5.104, "c": 7.56, "beta": 98.76}, "sites": [["Mg", "2a", 0, 0, 0], ["P", "4e", 0.2536, 0.206, 0.7536], ["P", "4e", 0.3975, 0.6086, 0.0994]], "relaxed_in": "r²SCAN", "starting_structure": "a measured one from the Crystallography Open Database"}, "ground_state": {"method": "r²SCAN", "program": "dft", "energy_above_hull_meV_per_atom": 0, "magnetic_order": "none"}, "notes_on_the_results": {"notes": ["On the potential's vacancy and saddle, r²SCAN found forces of 0.08 eV/Å (rms). Relaxing them in r²SCAN moved atoms by up to 0.13 Å. That took 1 step for the vacancy and 1 step for the saddle.", "Of 7 candidate hops, the potential has a finished band for 3. With no correction for the cell's size, it has the limiting hop's top at 1.94 eV. The lowest hop that this calculation left to the potential is one of 5.10 Å along b, with its top at 2.50 eV. Those with no finished band include one of 6.45 Å along ⟨211⟩, whose roughly relaxed middle lies at 3.34 eV.", "Joining hops into one network in all three directions takes 1.89 eV, by a calculation that rests partly on structures which only the potential relaxed.", "In the supercell the potential has 1.94 eV for the saddle that limits its own easiest path, and on the same structures, with no atom moved, a second potential, PET-OMat, has 1.85 eV.", "The remaining notes are on the crystal's structure and ground state.", "At its size, the gap in r²SCAN is typically 20 to 40% too narrow, by our tests, and can be under half the real one."]}, "run_times": {"this_property": ["The learned potential PET-MAD, relaxations and nudged elastic bands for a vacancy's hops, then single points of the smaller cell in PET-OMat (59 atoms, at least 3 paths, minima and saddles relaxed again with 299 atoms): 5.6 min on 16 vCPUs (AMD EPYC).", "The learned potential PET-MAD, finite-difference Hessian to precondition DFT's steps, 3 runs (59 atoms): 46 to 74 s each on 4 vCPUs (AMD EPYC), summing to 3.2 min.", "r²SCAN single point, 6 runs (59 atoms, 6 k-points, charged cell): 8 to 15 s each on 16 vCPUs (Intel Xeon), summing to 71 s.", "Together these used 2.0 vCPU-hours."]}}